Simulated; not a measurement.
{"formula": "MgCdSe2", "space_group": "R3m", "property": "point defect", "of": {"defect": "Li on Mg's site"}, "method": {"name": "HSE06 supercell at one k-point, with the atoms held where r²SCAN+rVV10 left them after a search in PBEsol, and corrected for its size", "program": "VASP 6.6.1, with our DFT code for the band gap and the permittivities, and pydefect 0.10.1 for the correction", "known_error": "Only two deep acceptors' levels were checked, which were 0.06 and 0.13 eV deeper than measured; it binds localised holes less deeply than our study in r²SCAN, by up to 2 eV in the widest gaps."}, "notes": ["Charges from +1 to −1 were calculated, in a supercell of 48 atoms whose images lie 11.3 Å apart. There, at one mean-value k-point, away from Γ, VASP relaxed ten defect structures with PBEsol, and then, with r²SCAN+rVV10, the best at each charge that the defect held. A relaxation stops, often at its first step in the second functional, once it is predicted to gain under 4 meV more in the first or 8 meV in the second, and that gain is counted. One that runs out of steps may have up to 50 meV left. The size correction (after Kumagai and Oba) uses a static permittivity of 7.9 to 8.1 by axis.", "This Li has no valence electron left to give once the defect's charge is −1, so at +1 the further holes are on the host's atoms. Only the nearest neighbours are listed, so longer bonds may be left out.", "The remaining notes are on the crystal's structure and ground state.", "The gap in r²SCAN+rVV10 is typically 20 to 30% too narrow, by our tests."], "caution": "Some of these results are doubtful; see the notes after them.", "structure": {"cell": {"a": 4.256, "c": 20.802}, "sites": [["Mg", "3a", 0, 0, 0], ["Cd", "3a", 0, 0, 0.4979], ["Se", "3a", 0, 0, 0.3709], ["Se", "3a", 0, 0, 0.8768]], "relaxed_in": "r²SCAN+rVV10", "starting_structure": "a calculated one from the Alexandria database"}, "values": {"host_band_gap_eV": 2.31, "stable_charges": null, "transition_levels": [{"charges": "+1/-1", "above_valence_band_eV": null, "below_conduction_band_eV": null}]}, "ground_state": {"method": "r²SCAN+rVV10", "program": "our DFT code", "energy_above_hull_meV_per_atom": 15, "magnetic_order": "none"}, "notes_on_the_results": {"notes": ["VASP then ran HSE06 on three of the defect's structures and on the perfect cell, with the atoms held. Those are the states that were stable in r²SCAN or might become so, and the hybrid hasn't tested any other charge. The valence-band top is the perfect cell's highest level, moved by r²SCAN's step from its k-point to the true top, and the gap of 2.3 eV is HSE06's by our DFT code.", "As the Fermi level rises through the gap, the defect's charge seems to go from +1 to −1. (+1/−1) isn't settled: at a charge of 0, the study in r²SCAN, with self-interaction taken out, traps its hole, and the hybrid binds it less than that study does, and by under 0.6 eV if at all, on a structure from that study. Whatever that state's energy, the charges +1 and −1 cross 0.26 eV above the valence-band top and 2.05 eV below the conduction-band bottom, so the acceptor level is at least that deep. The charge of +1 may not be stable at all, since the state at a charge of 0 may lie lower.", "Counting from the valence-band top, the study from r²SCAN+rVV10's energies, in the same gap, has (0/−1) at 0.48 eV. That study's energy at a charge of 0 isn't plain r²SCAN's, whose self-interaction tends to spread a carrier. The trapped hole's energy is taken from its orbital, as calculated in the same structure without that carrier.", "At a charge of −1, it has 4 Se at 2.53 Å, where Mg had 4 Se at 2.57 Å. At a charge of +1, it has 4 Se at 2.43 to 2.57 Å, where Mg had 4 Se at 2.57 Å, and lies 0.5 Å off the site, and 2 Se atoms have moved 0.9 Å off their sites, and two Se have formed a bond of 2.43 Å.", "With self-interaction taken out, the study in r²SCAN traps a hole 0.48 eV from the valence-band top, at a charge of 0. Methods can differ by half an eV or more on such a carrier, even on one structure.", "These further numbers aren't settled. A state at a charge of 0 isn't counted, since a carrier is bound less than in r²SCAN with its self-interaction taken out. If it is counted, then by HSE06's own states, at +1, 0 and −1, the metastable (0/−1) lies 0.16 eV above the valence-band top. The energy of so spread a hole depends on the cell. At its one k-point, the perfect crystal's highest filled level lies 0.15 eV below the valence-band top, and the hole gains up to 0.10 eV by exchange with itself.", "No starting structure put a second hole into the first one's distortion, so a state with two may lie lower than any here, which would deepen its level or add one.", "Another form of this crystal is 1 meV per atom lower, so this one may be unstable to a distortion that this supercell can't hold."]}, "run_times": {"this_property": ["Our DFT code, r²SCAN single point, 2 runs (4 atoms): 6 s (108 k-points) and 9 s (392 k-points) on 4 vCPUs (AMD EPYC).", "Our DFT code, r²SCAN single point with band energies, 3 runs (4 atoms): from 6 s (108 k-points, bands at 3 k-points) to 9 s (108 k-points, bands at 68 k-points) on 4 vCPUs, summing to 21 s.", "Our DFT code, HSE06 single point (4 atoms, 108 k-points): 11 s on 16 vCPUs (Intel Xeon).", "Our DFT code, r²SCAN DFPT Γ-point phonons, permittivity and Born charges with their ground state (4 atoms, 196 k-points, further k-points of its own for the field's response): 69 s on 4 vCPUs (Intel Xeon).", "pydefect, finite-size charge corrections, 17 runs: 1 to 3 s each on 4 vCPUs, summing to 35 s.", "Its runs, timed or not, include those on the perfect crystal, and the semilocal search for the defect's structures."]}}